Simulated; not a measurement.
{"formula": "CsRb4H5", "space_group": "Immm", "property": "refractive index and optical absorption", "method": {"name": "r²SCAN+rVV10 by independent particles, moved to HSE06's gap, without excitons, local fields, phonons or spin–orbit coupling", "program": "dft", "known_error": "In our tests on 54 crystals with direct gaps over 1.2 eV, it missed the refractive index measured below the gap by 3% on average, while Abbe numbers were about a quarter too high, and absorption near the edge was often only half the measured."}, "notes": ["The onsets share the error of HSE06's gap. In our tests on 150 semiconductors to which it gave 1 to 4 eV, HSE06 missed the measured gap by 0.3 eV on average, and was up to about 1 eV too narrow in ionic ones.", "Coordinates of k are in the reciprocal axes of the conventional cell.", "The remaining notes are on the crystal's structure and ground state.", "The gap in r²SCAN+rVV10 is typically 20 to 30% too narrow, by our tests."], "structure": {"cell": {"a": 4.243, "b": 6.037, "c": 21.309}, "sites": [["Cs", "2a", 0, 0, 0], ["Rb", "4i", 0, 0, 0.2026], ["Rb", "4i", 0, 0, 0.3986], ["H", "2d", 0.5, 0, 0.5], ["H", "4j", 0.5, 0, 0.1073], ["H", "4j", 0.5, 0, 0.3017]], "relaxed_in": "r²SCAN+rVV10", "starting_structure": "a calculated one from the Alexandria database"}, "values": {"refractive_index_at_long_wavelengths": 1.64, "electronic_permittivity": 2.67, "refractive_index_at_589_nm": 1.69, "birefringence_at_long_wavelengths": 0.001, "birefringence_at_589_nm": 0.001, "abbe_number": 16, "onset_of_direct_absorption_at_1_per_μm_eV": 3.63, "onset_above_band_gap_eV": 0.02, "onset_of_direct_absorption_at_10_per_μm_eV": 4.1, "direct_absorption_at_589_nm_per_μm": 0, "efficiency_of_an_ideal_solar_cell_0.5_μm_thick_by_direct_absorption_percent": 0.8}, "ground_state": {"method": "r²SCAN+rVV10", "program": "dft", "energy_above_hull_meV_per_atom": 6, "magnetic_order": "none"}, "notes_on_the_results": {"notes": ["Every transition is moved up by 0.68 eV, which makes the least direct gap 3.62 eV, as in HSE06. That is also its band gap, to within 0.02 eV.", "The transition across r²SCAN+rVV10's least direct gap, at the zone-boundary point k = (0.5, 0.5, 0), is allowed: its Kane energy 2|p|²/m is 1.36 eV, as a mean over polarisations (2.7 along a, 1.3 along b and 0.00 along c).", "Some polarisation reaches 1 per μm at 3.62 eV, and at 3.71 eV all of them do, a spread of 0.10 eV. By axis, it is first reached at 3.62 eV along a, 3.63 eV along b and 3.71 eV along c.", "Up to 11 eV, the mean ε₂, smoothed by 0.1 eV, has peaks of 2.2 at 5.3 eV, 3.0 at 6.7 eV, 2.2 at 8.3 eV and 1.2 at 9.7 eV."]}, "run_times": {"this_property": ["HSE06 single point with band energies (10 atoms, 48 k-points, bands at 3 k-points): 14 s on 16 vCPUs (Intel Xeon).", "r²SCAN+rVV10 single point with independent-particle optics (10 atoms, 64 k-points, 75 bands, k·p interpolation between the k-points): 42 s on 4 vCPUs (Intel Xeon).", "r²SCAN+rVV10 single point with independent-particle optics (10 atoms, 64 k-points, 1 k-point for the optics, 22 empty bands): 27 s on 4 vCPUs (Intel Xeon).", "Together these used 8.3 vCPU-minutes."]}}